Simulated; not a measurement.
{"formula": "LiIn(SeO4)2", "space_group": "C2/m", "property": "spin–orbit splittings at the band edges", "method": {"name": "r²SCAN with spin–orbit coupling", "program": "dft", "known_error": "In our tests on 11 semiconductors with no atom heavier than tellurium, r²SCAN's split-off energies were typically 5% under the measured ones (in Carrier and Wei, arXiv:cond-mat/0403409), while its gaps are usually too narrow, and its spin splittings have had only one test against measurement (Sakano et al., arXiv:1205.3005)."}, "notes": ["The bands, and so the gap, were made self-consistent with spin–orbit coupling, with no atom moved.", "The crystal has an inversion, which with time reversal keeps every level twofold, so no band's spins are split.", "Coordinates of k are in the reciprocal axes of the conventional cell.", "The remaining notes are on the crystal's structure and ground state.", "The gap in r²SCAN is typically 20 to 30% too narrow, by our tests."], "values": {"r²SCAN_gap_without_the_coupling_eV": 3.19, "r²SCAN_gap_with_the_coupling_eV": 3.2, "valence_top_at": "zone-boundary point k = (1, 0, 0)", "conduction_bottom_at": "Γ", "valence_spin_splitting_meV": 0, "valence_spin_splitting_coefficient_α_eV_Å": 0, "conduction_spin_splitting_meV": 0, "conduction_spin_splitting_coefficient_α_eV_Å": 0}, "structure": {"cell": {"a": 8.307, "b": 5.544, "c": 6.729, "beta": 92.14}, "sites": [["Li", "2a", 0, 0, 0], ["In", "2c", 0, 0, 0.5], ["Se", "4i", 0.3498, 0, 0.2501], ["O", "4i", 0.2367, 0, 0.052], ["O", "4i", 0.253, 0, 0.4606], ["O", "8j", 0.0305, 0.2584, 0.7428]], "relaxed_in": "r²SCAN", "starting_structure": "a calculated one, made by putting other elements into a structure from the Materials Project or the Crystallography Open Database and relaxing it with the learned potential PET-OMat"}, "ground_state": {"method": "r²SCAN", "program": "dft", "energy_above_hull_meV_per_atom": 5, "magnetic_order": "none"}, "notes_on_the_results": {"notes": ["Without the coupling, neither edge is a threefold level that lies clear of the other bands, so no split-off energy is given."]}, "run_times": {"this_property": ["r²SCAN+SOC single point with band energies (12 atoms, 60 k-points, with a search for the band edges over many further k-points): 16 s on 16 vCPUs (Intel Xeon)."]}}